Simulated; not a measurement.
{"formula": "Bi2ZnF12", "space_group": "P-1", "property": "relaxed structure and formation energy", "method": {"name": "r²SCAN+rVV10", "program": "dft", "known_error": "On layered crystals in our tests, it missed measured formation enthalpies by 0.08 eV per atom and volumes by 1.9% on average; but in 131 F-rich crystals, r²SCAN+rVV10, mostly without a U, made every volume smaller than the measured one, by 6% on average. Its competing phases and elements may have used any of our builds. Put on one zero, their energies agreed within 0.13 meV per atom in nine of ten, but about one magnetic run in fifty ended in another state."}, "notes": ["A learned potential took the relaxation's first steps, and DFT finished it. No distortion of lower symmetry was looked for, except any that an order of spins or orbitals brings, so the crystal may be unstable against one.", "The values with spin–orbit coupling rest on a further run, with no atom moved. All the others leave it out. In our tests on four compounds of Pb, formation energies lay 0.12 eV per atom below measured enthalpies on average without the coupling, and 0.03 below with it.", "The hull is built from a list of measured and predicted phases of these elements, in the same method. Most of those were relaxed by a learned potential and then loosely by DFT, which in a few left the potential's cell as it was.", "Without spin–orbit coupling, which lowers free atoms of Tl, Pb, Bi and Po, the cohesive energy is too high.", "A label such as F1 counts that element's sites, in the structure's order.", "The formation energy is relative to rhombohedral Bi, hcp Zn and F₂ molecules.", "Our list of phases has no other structure of this formula, so none was compared.", "The gap of a halide in r²SCAN+rVV10 is typically 25 to 35% too narrow, by our tests."], "structure": {"cell": {"a": 4.99, "b": 5.457, "c": 8.587, "alpha": 74.2, "beta": 89.67, "gamma": 63.41}, "sites": [["Bi", "2i", 0.2636, 0.518, 0.7262], ["Zn", "1a", 0, 0, 0], ["F", "2i", 0.0074, 0.2577, 0.127], ["F", "2i", 0.0521, 0.2469, 0.4632], ["F", "2i", 0.0594, 0.2593, 0.8004], ["F", "2i", 0.4497, 0.7513, 0.0583], ["F", "2i", 0.4444, 0.7496, 0.38], ["F", "2i", 0.4662, 0.7589, 0.7134]], "relaxed_in": "r²SCAN+rVV10", "before_relaxation": {"source": "a guess, made by putting other elements into another crystal's structure, and relaxing or resizing it with learned potentials", "space_group": "P-1", "cell": {"a": 5.103, "b": 5.486, "c": 8.94, "alpha": 73.91, "beta": 89.19, "gamma": 62.77}, "sites": [["Bi", "2i", 0.2632, 0.5213, 0.7327], ["Zn", "1a", 0, 0, 0], ["F", "2i", 0.0028, 0.2547, 0.1239], ["F", "2i", 0.05, 0.2526, 0.449], ["F", "2i", 0.0649, 0.2623, 0.8101], ["F", "2i", 0.4452, 0.7471, 0.06], ["F", "2i", 0.4462, 0.7449, 0.3703], ["F", "2i", 0.4484, 0.7741, 0.7131]]}}, "values": {"formation_energy_eV_per_atom": -2.144, "energy_above_hull_meV_per_atom": 0, "cohesive_energy_eV_per_atom": 3.31, "band_gap_eV": 2.75, "gap_is_direct": true, "least_direct_gap_eV": 2.75, "density_g_per_cm3": 5.93, "volume_Å3_per_atom": 13.29, "magnetic_order": "none", "formation_energy_with_spin_orbit_eV_per_atom": -2.075, "band_gap_with_spin_orbit_eV": 2.78, "least_direct_gap_with_spin_orbit_eV": 2.78, "dimensions_of_bonding": 2, "is_polar": false, "nearest_neighbours_Å": {"Bi–F": 1.96, "Zn–F": 2.01}, "neighbours": {"Bi": "6 F at 1.96 to 2.07 Å [BiF₆ octahedron, angles 82 to 100°]", "Zn": "6 F (4 at 2.01 and 2 at 2.02 Å) [ZnF₆ octahedron]", "F1, F3 and F4": "1 Zn at 2.01 to 2.02 Å and 1 Bi at 2.06 to 2.07 Å (Zn–F–Bi 135 to 143°)", "F2, F5 and F6": "1 Bi at 1.96 to 1.97 Å"}, "shortest_distances_of_other_pairs_Å": {"Bi–Zn": 3.77}, "lowest_mixture_of_other_formulas": [{"formula": "BiF5", "space_group": "I4/m", "share_of_atoms": 0.8, "formation_energy_eV_per_atom": -1.98, "structure_is_from": "the Materials Project"}, {"formula": "ZnF2", "space_group": "P4_2/mnm", "share_of_atoms": 0.2, "formation_energy_eV_per_atom": -2.619, "structure_is_from": "the Materials Project"}], "energy_above_that_mixture_meV_per_atom": -36}, "notes_on_the_results": {"notes": ["Through its 6 F, Bi shares corners with 3 Zn. Through its 6 F, Zn shares corners with 6 Bi.", "The strongest bonds, judged by their lengths, form layers, and the shortest contact between those is F–F at 2.75 Å.", "No moments survive from a start with parallel spins.", "The band gap is direct, at Γ. The valence bands are as high at the zone-boundary point k = (0, 0, 0.5), to within 0.01 eV. Here k is in the reciprocal axes of the conventional cell."]}, "run_times": {"relaxation_and_ground_state": ["The learned potential PET-MAD, first guess at the structure, which DFT may not use (15 atoms): 17 s on 4 vCPUs (AMD EPYC).", "r²SCAN+rVV10 single point (15 atoms, 48 k-points, spin-polarised): 7 s on 16 vCPUs (AMD EPYC).", "r²SCAN+rVV10 single point (15 atoms, 32 k-points): 13 s on 4 vCPUs (AMD EPYC).", "r²SCAN+rVV10 relaxation, 2 runs (15 atoms): 12 s (48 k-points, 8 steps) and 16 s (224 k-points, 2 steps) on 16 vCPUs (AMD EPYC).", "r²SCAN+rVV10 single point with band energies, 2 runs (15 atoms, 48 k-points): 4 s (bands at 37 k-points) and 13 s (bands at 192 k-points) on 16 vCPUs (AMD EPYC).", "r²SCAN+rVV10+SOC single point with band energies (15 atoms, 32 k-points, bands at 14 k-points): 12 s on 16 vCPUs (AMD EPYC).", "Together these used 19 vCPU-minutes."]}}